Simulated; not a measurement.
{"formula": "YCuTe2", "space_group": "P2/m", "property": "refractive index and optical absorption", "method": {"name": "r²SCAN+rVV10 by independent particles, moved to HSE06's gap, without excitons, local fields, phonons or spin–orbit coupling", "program": "dft", "known_error": "In our tests on 54 crystals with direct gaps over 1.2 eV, it missed the refractive index measured below the gap by 3% on average, while Abbe numbers were about a quarter too high, and absorption near the edge was often only half the measured."}, "notes": ["If p, d or f levels of Te form a band edge, spin–orbit coupling mixes them, which can brighten a weak or forbidden transition, though not one that parity forbids, and can shrink the spread between polarisations.", "The onsets share the error of HSE06's gap. In our tests on 80 compounds of Cu or Ag, HSE06 missed the measured gap by 0.35 eV on average, and was usually too narrow.", "The remaining notes are on the crystal's structure and ground state.", "r²SCAN+rVV10 puts Cu's and Ag's filled d levels too high, so such a compound's gap is typically 0.6 to 1.1 eV too narrow, and can close.", "With spin–orbit coupling a gap in r²SCAN+rVV10 is usually too narrow, so it needn't be nearer the real one than the gap without."], "caution": "Some of these results are doubtful; see the notes after them.", "values": {"refractive_index_at_long_wavelengths": 3.26, "electronic_permittivity": 10.6, "refractive_index_at_589_nm": 4.41, "refractive_index_at_589_nm_by_polarisation": {"at 16° from a": 4.2, "along b": 4.5, "at 17° from c": 4.6}, "birefringence_at_long_wavelengths": 0.074, "birefringence_at_589_nm": 0.397, "abbe_number": null, "onset_of_direct_absorption_at_1_per_μm_eV": 1.32, "onset_above_band_gap_eV": 0.63, "onset_of_direct_absorption_at_10_per_μm_eV": 1.99, "direct_absorption_at_589_nm_per_μm": 18, "efficiency_of_an_ideal_solar_cell_0.5_μm_thick_by_direct_absorption_percent": 13.4}, "structure": {"cell": {"a": 6.863, "b": 4.305, "c": 7.446, "beta": 90.74}, "sites": [["Y", "1a", 0, 0, 0], ["Y", "1f", 0, 0.5, 0.5], ["Cu", "2m", 0.3517, 0, 0.34], ["Te", "2m", 0.2622, 0, 0.6752], ["Te", "2n", 0.2665, 0.5, 0.1637]], "relaxed_in": "r²SCAN+rVV10", "starting_structure": "a calculated one from the Materials Project"}, "ground_state": {"method": "r²SCAN+rVV10", "program": "dft", "energy_above_hull_meV_per_atom": 22, "magnetic_order": "none"}, "notes_on_the_results": {"notes": ["Every transition is moved up by 0.35 eV, which makes the least direct gap 1.16 eV, as in HSE06. The band gap in HSE06 is 0.69 eV, and without phonons nothing is absorbed between the two.", "The transition across r²SCAN+rVV10's least direct gap, at Γ, is weak: its Kane energy 2|p|²/m is 0.56 eV, as a mean over polarisations. That is summed over the 2 transitions within about 0.03 eV of the lowest. The first transition at that point whose mean Kane energy is 1 eV or more lies 0.83 eV higher.", "Some polarisation reaches 1 per μm at 1.21 eV, and at 1.61 eV all of them do, a spread of 0.39 eV. The first polarisation lies along b and the last at 23° from c, 90° apart.", "Up to 8 eV, the mean ε₂, smoothed by 0.1 eV, has peaks of 14 at 2.5 eV and 11 at 3.8 eV.", "Light of 589 nm lies above the direct gap, so the index there is the real part of a complex one, which we haven't tested and which can change fast with the wavelength. The mean index doesn't rise from 656 nm to 486, where it is 4.09 and 3.57, so it has no Abbe number.", "Sunlight (AM1.5G) offers 60.9 mA/cm² above the band gap of 0.69 eV, of which a film 500 nm thick on a mirror, with no reflection at its front, absorbs 36.5 by direct transitions. With only the radiative loss of a perfect absorber with that gap, a film's efficiency would be 13.4%. With so indirect a gap a real film also absorbs with a phonon's help, as silicon does, and could be far more efficient.", "Spin–orbit coupling, which is left out, narrows the least direct gap by 0.27 eV, and may move the onsets by as much. A solar cell's efficiency could be far from this one."]}, "run_times": {"this_property": ["HSE06 single point with band energies (8 atoms, 72 k-points, bands at 2 k-points): 2.0 min on 16 vCPUs (Intel Xeon).", "HSE06 single point (8 atoms, 72 k-points): 53 s on 16 vCPUs (AMD EPYC).", "r²SCAN+rVV10 single point with independent-particle optics (8 atoms, 144 k-points, 72-point k-mesh for the optics, 112 bands, k·p interpolation between the k-points): 50 s on 4 vCPUs (AMD EPYC).", "r²SCAN+rVV10 single point with independent-particle optics (8 atoms, 144 k-points, 1 k-point for the optics, 23 empty bands): 28 s on 4 vCPUs (AMD EPYC).", "Together these used 51 vCPU-minutes."]}}